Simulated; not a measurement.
{"formula": "Ca13Zn2", "space_group": "P-1", "property": "magnetic ground state among collinear orders", "method": {"name": "r²SCAN", "program": "dft", "known_error": "On metals with no moment on V to Ni or in an f shell in our tests, it told rightly whether a magnet has a net moment or is an antiferromagnet in 4 of 7, gave moments to 7 of 18 that have no magnetic order, and made weak magnets' moments several times too large. Its competing phases and elements may have used any of our builds. Put on one zero, their energies agreed within 0.13 meV per atom in nine of ten, but about one magnetic run in fifty ended in another state."}, "notes": ["The moments are spins alone, and a site's is that within a sphere whose radius is about 0.4 of its atom's shortest bond.", "A label such as Ca4 counts that element's sites, in the structure's order.", "The polarisation is averaged over about 0.1 eV.", "r²SCAN can give a metal moments that are too large, or that the real one lacks, and can choose the wrong order."], "caution": "Some of these results are doubtful; see the notes after them.", "structure": {"cell": {"a": 7.265, "b": 8.926, "c": 10.084, "alpha": 64.4, "beta": 81.79, "gamma": 79.08}, "sites": [["Ca", "1a", 0, 0, 0], ["Ca", "2i", 0.0311, 0.1935, 0.3422], ["Ca", "2i", 0.1738, 0.6683, 0.3587], ["Ca", "2i", 0.2365, 0.5709, 0.0202], ["Ca", "2i", 0.2876, 0.3569, 0.7531], ["Ca", "2i", 0.4575, 0.0784, 0.1427], ["Ca", "2i", 0.4906, 0.7707, 0.5749], ["Zn", "2i", 0.1957, 0.0644, 0.6712]], "relaxed_in": "r²SCAN", "starting_structure": "a calculated one from the Alexandria database"}, "values": {"magnetic_order": "ferromagnetic", "kind_of_order_is_decided_in_this_method": false, "net_moment_μB_per_formula_unit": 0.05, "magnetisation_T": 0.001, "site_moments_μB": {"Ca4": 0.04, "Zn": -0.07}, "spin_polarisation_at_fermi_level_percent": 3, "list_of_orders": [{"order": "weak moments", "energy_meV_per_magnetic_atom": 0}, {"order": "no moments", "energy_meV_per_magnetic_atom": 31}]}, "ground_state": {"method": "r²SCAN", "program": "dft", "energy_above_hull_meV_per_atom": 36}, "notes_on_the_results": {"notes": ["A rougher run with slight opposed spins ended close enough in energy to parallel spins that those may not be the lowest, so the kind of order isn't decided.", "By their coarse meshes of k-points, the list's energies can be several meV off.", "This is the lowest state found from seven collinear starts. The list's distances and energies, per Zn, are from rougher runs with fewer k-points, on the structure relaxed from parallel spins. With the two compared states relaxed and with the full k-points, the best other state, which has no moments, lies 35 meV per Zn higher. One rougher run, whose opposed spins are slight within the atomic spheres, ended 12.1 meV per Zn above parallel spins, and isn't counted among the other states. So parallel spins may lead by less or not at all."]}}